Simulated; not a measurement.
{"formula": "La3FeO6", "space_group": "Cmc2_1", "property": "band gap", "method": {"name": "HSE06, without phonons or spin–orbit coupling", "program": "dft", "known_error": "In our tests on 44 magnetic insulators of 3d metals, HSE06 missed the measured gap, mostly an edge of absorption, by 0.7 eV on average, and was usually too wide."}, "notes": ["The least direct gap is taken within one spin.", "Excitations within a partly filled d shell can absorb light far below this gap.", "Coordinates of k are in the reciprocal axes of the conventional cell.", "The remaining notes are on the crystal's structure and ground state.", "r²SCAN+U can choose the wrong magnetic order, or give one to a crystal that really has none."], "structure": {"cell": {"a": 9.404, "b": 11.831, "c": 5.713}, "sites": [["La", "4a", 0, 0.1053, 0], ["La", "8b", 0.1937, 0.393, 0.0374], ["Fe", "4a", 0, 0.3083, 0.5729], ["O", "4a", 0, 0.2855, 0.2449], ["O", "4a", 0, 0.455, 0.7058], ["O", "8b", 0.1521, 0.2397, 0.7397], ["O", "8b", 0.1594, 0.0116, 0.2713]], "relaxed_in": "r²SCAN+U (U = 2.5 eV on Fe)", "starting_structure": "a calculated one from the Materials Project"}, "values": {"band_gap_eV": 4.29, "gap_type": "between opposite spins", "valence_top_at": "zone-boundary point k = (0.5, 0.5, 0)", "conduction_bottom_at": "Γ", "least_direct_gap_eV": 4.7, "least_direct_gap_at": "Γ", "sizes_of_the_largest_moments_within_atomic_spheres_μB": {"Fe": 3.77, "O": 0.2}}, "ground_state": {"method": "r²SCAN+U", "program": "dft", "energy_above_hull_meV_per_atom": 10, "band_gap_eV": 3.19, "magnetic_order": "ferromagnetic"}, "notes_on_the_results": {"notes": ["The valence top is in the majority spin, and the conduction bottom in the other."]}, "run_times": {"this_property": ["HSE06 single point with band energies (20 atoms, 16 k-points, bands at 1 k-point, spin-polarised): 3.9 min on 16 vCPUs (Intel Xeon)."]}}